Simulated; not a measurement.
{"material": "amorphous C₅₆H₄₄ at 1.779 g/cm³", "nominal_atomic_percent": {"C": 56.0, "H": 44.0}, "how_its_cells_were_made": "Learned potentials (NEPs) cooled 6 melts of about 146 atoms (starting temperature 4000 K) at 8.8 to 140 K/ps, at the stated density. Of several coolings of each, the amorphous one of lowest energy was annealed by the learned potential PET-MAD. The amorphous ones were 6 from NEP89. VASP, in r²SCAN+rVV10 without spin, then relaxed each glass's atoms at 0 K. Springs hindered gas molecules from forming while it was hot. The density is an input. So fast a quench leaves far more dangling bonds than a real film has, and the composition may really crystallise or unmix.", "remarks": ["Some of these results are doubtful; see the notes after them."], "cells": 6, "density": {"method": "It's an input.", "g_per_cm3": 1.78}, "pressure": {"method": "The static pressure at that density, in r²SCAN+rVV10 by our DFT code.", "known_error": "It was within 1.5 GPa of VASP's in 19 films. It depends on the quench, and isn't a prediction of a deposited film's stress.", "gpa": 7.6}, "thermal_conductivity": {"method": "Calculated by the harmonic theory of Allen and Feldman, in r²SCAN+rVV10 without spin, by our plane-wave PAW DFT code. That relaxed each cell's atoms again at its volume, to 0.003 eV/Å, and found its force constants by perturbation theory, at 500 eV and the k-point (¼, ¼, ¼). They were interpolated to 4×4×4 wavevectors, with the long-ranged forces of the Born charges. Those forces are left out in cells 1, 2, 3, 5 and 6, where the filled and empty levels at that k-point, which may be a defect's, lie within 0.5 eV, and the levels there are smeared by 0.05 eV. A mode's diffusivity sums its couplings to the others by the heat flux, and we gave that sum's delta function a Gaussian's standard deviation of 2.4 to 2.5 meV, which is four spacings of the lower half of the modes. The modes have Bose–Einstein statistics, and the structure is frozen at every temperature. Anharmonicity, the long free paths of sound waves, any electrons' heat and a film's interfaces are left out.", "known_error": "It failed its check, and can read far too low. For 17 films of silicon nitride, silicon and carbon at room temperature, it gave a median 0.7 of the measured value, and 0.4 to 1.0 for eight in ten. It told them apart no better than one constant does. Hydrogenated silicon came out at a third of the measured value, and a bulk diamond-like carbon at under a tenth. Three carbon films read 0.8 to 1.5 at room temperature, and 0.4 to 0.9 at 100 K.", "numerical_tests": "In tests on ten networks' cells, more k-points moved the value at 300 K by 1% or less, and the Born charges' forces by up to 3%. Twice the atoms raised silicon's by 11%. VASP's force constants, with our own sum, agreed within about 1% in one cell.", "cautions": ["Some of these results are doubtful; see the notes after them."], "at_300_k_w_per_m_k": 0.915, "its_standard_error_over_the_cells": 0.02, "by_cell_at_300_k_w_per_m_k": {"1": 0.885, "2": 0.857, "3": 0.866, "4": 0.923, "5": 0.948, "6": 1.01}, "thermal_diffusivity_at_300_k_mm2_per_s": 0.501, "by_temperature_w_per_m_k": {"100 K": 0.356, "150 K": 0.538, "200 K": 0.688, "250 K": 0.812, "300 K": 0.915, "400 K": 1.07, "500 K": 1.18, "600 K": 1.25}, "notes_on_the_results": {"cautions": ["In cell 4, halving or doubling the Gaussian changes the value at 100 K by 10%."]}}, "minimum_thermal_conductivity": {"method": "Cahill and Pohl's formula, for comparison, with the speeds of sound from Voigt's averages of VASP's r²SCAN+rVV10 elastic constants. For those a learned potential proposed how the ions follow a strain.", "known_error": "For 17 films, the value at 300 K was a median 0.75 of the measured one, and 0.55 to 1.5 for eight in ten. It told them apart no better than one constant does.", "longitudinal_and_transverse_speeds_km_per_s": [8.98, 4.74], "at_300_k_w_per_m_k": 1.8, "at_high_temperature_w_per_m_k": 2.9}, "thermodynamics": {"method": "Our harmonic sums over the same r²SCAN+rVV10 modes of our DFT code, at constant volume.", "known_error": "They weren't checked against measurements. They leave out anharmonicity, expansion, the glass transition and the configurational entropy.", "heat_capacity_j_per_g_k": {"100 K": 0.247, "150 K": 0.435, "200 K": 0.628, "250 K": 0.827, "300 K": 1.03, "400 K": 1.41, "500 K": 1.73, "600 K": 1.99}, "vibrational_entropy_at_300_k_j_per_k_and_mole_of_atoms": 5.4, "zero_point_energy_mev_per_atom": 231.0}, "vibrations": {"method": "Our sums over the same harmonic r²SCAN+rVV10 modes and Allen–Feldman diffusivities of our DFT code, with the cells pooled. A participation ratio is 1 where all atoms share a mode's energy equally.", "known_error": "They weren't checked against measurements. In four cells of various glasses, VASP's wavenumbers agreed within about 5 cm⁻¹ (root mean square). So small a cell describes the lowest band poorly, and overstates a localised mode's participation ratio.", "columns": ["per cent of the modes", "their mean diffusivity in mm²/s", "per cent of the conductivity at 300 K", "their mean participation ratio at Γ", "per cent of the infrared intensity at Γ, by the Born charges of cell 4"], "by_wavenumber_per_cm": {"0 to 200": [5.3, 0.951, 33.0, 0.29, 0.4], "200 to 400": [10.0, 0.585, 33.6, 0.34, 2.3], "400 to 600": [9.5, 0.439, 18.0, 0.37, 6.3], "600 to 800": [9.3, 0.338, 9.1, 0.3, 10.6], "800 to 1000": [10.8, 0.194, 3.7, 0.23, 13.4], "1000 to 1200": [10.8, 0.149, 1.6, 0.24, 10.6], "1200 to 1400": [15.5, 0.102, 0.8, 0.19, 16.4], "1400 to 1600": [11.5, 0.054, 0.2, 0.12, 15.9], "1600 to 1800": [2.6, 0.025, 0.0, 0.05, 5.6], "2800 to 3000": [0.9, 0.003, 0.0, 0.01, 3.4], "3000 to 3200": [10.2, 0.004, 0.0, 0.02, 12.4], "3200 to 3400": [3.5, 0.002, 0.0, 0.01, 2.4]}}, "notes_on_the_results": {"remarks": ["The cells together hold free molecules, which a real film might lose: 1 CH4."]}, "run_times": ["r²SCAN+rVV10 relaxation, perturbation theory and Allen–Feldman sums in our DFT code, 5 runs (145 to 146 atoms): 568 to 707 s each on 16 vCPUs (AMD EPYC).", "r²SCAN+rVV10 relaxation, perturbation theory with a field and Allen–Feldman sums in our DFT code (146 atoms): 814 s on 16 vCPUs (Intel Xeon)."]}